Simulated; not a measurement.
{"formula": "FeAlW2O8", "space_group": "P-1", "property": "dielectric response", "method": {"name": "r²SCAN+U (U = 2.5 eV on Fe and 3 eV on W) finite displacements for the vibrations and the Born charges, by forces and Berry phases, and HSE06 perturbation theory for the electronic permittivity, at 0 K, in its magnetic order", "program": "dft", "known_error": "In our tests of this method on magnetic insulators in which HSE06 gave a value, most of them with a U, the electronic permittivity was typically 5% from the measured one (12 crystals, whose mean errors reached 10%), and the static one typically 7% (15, many measured at room temperature, whose mean errors reached 21%), but no tested crystal had a moment on a 4d or 5d metal."}, "notes": ["Perturbation theory here doesn't take r²SCAN with spin, so the electronic permittivity is HSE06's, on the same structure.", "The indices and the reflectance, at normal incidence, hold well below the gap and above the vibrations, and the polarisability is by Clausius and Mossotti's relation. A single permittivity is a mean over directions, and the single index and the reflectance follow from the mean electronic permittivity. The principal indices are listed lowest first, and the birefringence is their spread.", "Tensors have x along a and y in the plane of a and b, and a Born tensor is that of the atom at its site's listed position, with a row for each direction of the field. An element's sites are numbered in the structure's order.", "The listed frequencies are harmonic, at Γ and transverse, with each degenerate set given once. Stability away from Γ wasn't calculated.", "The values leave out spin–orbit coupling.", "The remaining notes are on the crystal's structure and ground state.", "The gap in r²SCAN+U may be too narrow, but a U on Mo or W can also open a gap in a crystal that is really a metal.", "The magnetic orders were compared without spin–orbit coupling, which is strong on W, and can change which is lowest.", "r²SCAN+U can choose the wrong magnetic order, or give one to a crystal that really has none.", "With a U, an order of the d orbitals can distort a crystal far more than it really does."], "caution": "Some of these results are doubtful; see the notes after them.", "values": {"static_permittivity": 22.8, "electronic_permittivity": 7.99, "ionic_permittivity": 14.8, "refractive_index": 2.83, "principal_refractive_indices": [2.423, 2.871, 3.138], "birefringence": 0.715, "reflectance_below_the_gap": 0.228, "electronic_polarisability_Å3_per_formula_unit": 20.9, "static_permittivity_tensor": [[24.7, -0.1, -5.3], [-0.1, 20.0, 3.1], [-5.3, 3.1, 23.8]], "electronic_permittivity_tensor": [[8.96, 1.18, -0.5], [1.18, 6.41, -0.68], [-0.5, -0.68, 8.59]], "born_charges_e": [{"site": "Fe", "mean": 4.27, "tensor": [[3.94, -0.42, -0.15], [-0.08, 4.04, -0.09], [0.21, 0.05, 4.83]]}, {"site": "Al", "mean": 3.8, "tensor": [[3.6, -0.17, -0.08], [-0.18, 3.67, 0.37], [-0.06, 0.37, 4.12]]}, {"site": "W1", "mean": 5.83, "tensor": [[6.49, -0.02, -0.02], [-0.47, 5.73, 0.86], [-0.62, 0.16, 5.28]]}, {"site": "W2", "mean": 5.83, "tensor": [[6.31, -0.31, -1.36], [-0.04, 5.95, 0.47], [-1.41, 0.99, 5.24]]}, {"site": "O1", "mean": -2.4, "tensor": [[-1.87, -0.34, 0.82], [-0.25, -2.74, 1.09], [0.72, 1.35, -2.61]]}, {"site": "O2", "mean": -2.45, "tensor": [[-2.43, 0.7, -0.11], [0.89, -2.69, -0.97], [-0.28, -1.45, -2.22]]}, {"site": "O3", "mean": -2.44, "tensor": [[-2.84, 0.69, -0.39], [0.71, -2.42, -0.71], [-0.94, -0.55, -2.05]]}, {"site": "O4", "mean": -2.14, "tensor": [[-1.84, -0.11, 0.66], [-0.3, -2.23, 0.77], [0.9, 0.6, -2.36]]}, {"site": "O5", "mean": -2.53, "tensor": [[-2.58, 0.68, 1.44], [0.31, -2.38, -1.05], [1.18, -1.27, -2.61]]}, {"site": "O6", "mean": -2.46, "tensor": [[-3.06, -0.65, -0.51], [-0.79, -2.17, 0.25], [-0.5, 0.35, -2.16]]}, {"site": "O7", "mean": -2.6, "tensor": [[-3.48, -0.11, -1.09], [-0.44, -2.1, 0.55], [-0.3, 1.02, -2.21]]}, {"site": "O8", "mean": -2.72, "tensor": [[-2.24, 0.07, 0.8], [0.63, -2.67, -1.54], [1.1, -1.62, -3.24]]}], "infrared_active_frequencies_cm-1": [106, 117, 166, 207, 222, 243, 258, 272, 278, 283, 293, 308, 324, 337, 360, 376, 389, 415, 448, 460, 480, 496, 498, 522, 540, 557, 577, 603, 629, 645, 752, 782, 838], "permittivity_that_each_adds": [0.02, 0.15, 0.01, 0.58, 1.99, 0.15, 0.97, 0.5, 0.84, 0.56, 1.29, 0.27, 1.29, 1.72, 0.09, 0.07, 0.36, 0.5, 0.52, 0.25, 0.42, 0.19, 0.07, 0.35, 0.45, 0.04, 0.25, 0.68, 0.08, 0.05, 0.11, 0.01, 0.01], "other_optical_frequencies_cm-1": [115, 127, 150, 162, 176, 199, 209, 217, 227, 248, 283, 286, 300, 320, 333, 342, 357, 374, 387, 424, 444, 459, 465, 485, 489, 508, 523, 539, 571, 604, 625, 638, 661, 714, 776, 835], "highest_polar_longitudinal_frequency_cm-1": 846}, "structure": {"cell": {"a": 5.024, "b": 5.481, "c": 9.075, "alpha": 89.91, "beta": 89.42, "gamma": 88.92}, "sites": [["Fe", "2i", 0.2389, 0.3471, 0.249], ["Al", "2i", 0.2458, 0.3412, 0.7486], ["W", "2i", 0.2553, 0.8311, 0.4993], ["W", "2i", 0.2577, 0.8322, 0.0006], ["O", "2i", 0.0719, 0.6328, 0.1409], ["O", "2i", 0.088, 0.1213, 0.1088], ["O", "2i", 0.0944, 0.1162, 0.6129], ["O", "2i", 0.0965, 0.6059, 0.636], ["O", "2i", 0.3978, 0.6137, 0.8667], ["O", "2i", 0.4163, 0.1227, 0.8806], ["O", "2i", 0.4225, 0.1235, 0.3857], ["O", "2i", 0.4272, 0.6376, 0.3613]], "relaxed_in": "r²SCAN+U (U = 2.5 eV on Fe and 3 eV on W)", "starting_structure": "a calculated one from the Materials Project"}, "ground_state": {"method": "r²SCAN+U", "program": "dft", "energy_above_hull_meV_per_atom": 74, "magnetic_order": "antiferromagnetic"}, "notes_on_the_results": {"notes": ["Of the 14.8 that the ions add to the mean permittivity, 1.99 comes from the vibration at 222 cm⁻¹ (kinetic energy 42% O, 30% Fe and 23% W), 1.72 from that at 337 cm⁻¹ (55% O and 40% Al) and 1.29 from that at 293 cm⁻¹ (65% O, 19% Fe and 12% W). The lowest vibration that adds 0.1 or more is at 117 cm⁻¹ (82% W and 14% O), and adds 0.15. The polar vibrations' mean frequency, weighted by what each adds and taken over inverse squares, is 294 cm⁻¹.", "The lowest optical vibration's kinetic energy is 88% W, and the highest one's 95% O.", "Where the gap without exact exchange is narrow or closed, as it is here, HSE06's electronic permittivity can be far off.", "The structure's symmetry forbids piezoelectricity.", "For comparison, the crystal was relaxed again and calculated wholly in PBEsol, with a U of 3.5 eV on Fe and 6.2 eV on W. Its volume there is 0.1% larger. Its gap on the k-mesh is then 1.51 eV. That gives a mean electronic permittivity of 6.49 and a static one of 21.3, with the lowest vibration at 104 cm⁻¹. That relaxation, and any run in PBEsol with phonons or Berry phases, count in this record's times, but not in its values.", "The remaining notes are on the crystal's structure and ground state.", "The crystal's relaxation began in space group P2/c with 24 atoms in the primitive cell, and didn't keep that symmetry.", "A U works against bonds between atoms of Mo or W, and favours moments in their place. In this crystal, atoms of Mo or W have moments, and their polyhedra share edges or faces. Not all such neighbours really bond. But if these do, their moments, their couplings and the gap may be false, and a form with shorter bonds may be more stable. An oxide may also seem much more stable than it is: of 36 with such moments, the U lowered the energy above the hull in 28, and by over 100 meV per atom in 11."]}, "run_times": {"this_property": ["r²SCAN+U finite-difference Γ-point phonons with their ground state (48 atoms, 54 k-points, spin-polarised): 1.9 h on 16 vCPUs (Intel Xeon).", "r²SCAN+U single point with Berry-phase polarisation, 73 runs (48 atoms, 128 k-points, spin-polarised): 41 s to 14 min each on 16 vCPUs, summing to 4.3 h.", "HSE06 single point (48 atoms, 16 k-points, spin-polarised): 31 min on 16 vCPUs (AMD EPYC).", "HSE06 DFPT permittivity and Born charges with their ground state (48 atoms, 16 k-points, further k-points of its own for the field's response, spin-polarised): 21 min on 32 vCPUs (AMD EPYC).", "PBEsol+U single point, 3 runs (48 atoms, spin-polarised): from 9 s (24 k-points) to 27 s (96 k-points) on 16 vCPUs (AMD EPYC), summing to 47 s.", "PBEsol+U search for the lowest filling of the orbitals (48 atoms, 8 k-points, spin-polarised, light settings): 65 s on 16 vCPUs (AMD EPYC).", "PBEsol+U relaxation (48 atoms, 24 k-points, spin-polarised, 8 steps): 33 s on 16 vCPUs (AMD EPYC).", "PBEsol+U single point with band energies, 3 runs (48 atoms, 96 k-points, spin-polarised): from 32 s (bands at 30 k-points) to 63 s (bands at 82 k-points) on 16 vCPUs, summing to 2.3 min.", "PBEsol+U DFPT Γ-point phonons, permittivity and Born charges with their ground state (48 atoms, 36 k-points, further k-points of its own for the field's response, spin-polarised): 7.0 min on 16 vCPUs (AMD EPYC).", "Together these used 122 vCPU-hours."]}}